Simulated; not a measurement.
{"formula": "Cs3RbMo2O8", "space_group": "P-3m1", "property": "effective masses", "method": {"name": "r²SCAN without spin–orbit coupling or phonons, as the bare bands' conductivity masses, averaged over each edge's carriers at 300 K", "program": "The DFT code and BoltzTraP2 26.3.1"}, "notes": ["A carrier's mass is the harmonic mean over directions.", "The distance to the next band is the least at one k-point, among the states within 0.1 eV of the edge.", "The remaining notes are on the crystal's structure and ground state.", "In a wide-gap oxide of Ti, V, Nb, Ta, Mo or W, the gap in r²SCAN is typically 0 to 15% below the measured edge of absorption, by our tests."], "caution": "Some of these results are doubtful; see the notes after them.", "structure": {"cell": {"a": 6.561, "c": 8.489}, "sites": [["Cs", "1a", 0, 0, 0], ["Cs", "2d", "1/3", "2/3", 0.3341], ["Rb", "1b", 0, 0, 0.5], ["Mo", "2d", "1/3", "2/3", 0.7903], ["O", "2d", "1/3", "2/3", 0.997], ["O", "6i", 0.1872, 0.8128, 0.7163]], "relaxed_in": "r²SCAN", "starting_structure": "a calculated one from the Alexandria database"}, "values": {"electron_mass_mₑ": 3.3, "electron_masses_by_direction_mₑ": {"in the ab plane": 3.8, "along c": 2.6}, "electron_density_of_states_mass_mₑ": 5.5, "effective_density_of_conduction_states_at_300_K_per_cm3": 3.2e+20, "conduction_bottom_at": "M", "distance_to_the_next_conduction_band_eV": 0.06, "hole_mass_mₑ": 18, "hole_masses_by_direction_mₑ": {"in the ab plane": 25, "along c": 12}, "hole_density_of_states_mass_mₑ": 19, "effective_density_of_valence_states_at_300_K_per_cm3": 2.1e+21, "valence_top_at": "K", "distance_to_the_next_valence_band_eV": 0.0}, "ground_state": {"method": "r²SCAN", "program": "dft", "energy_above_hull_meV_per_atom": 1, "magnetic_order": "none"}, "notes_on_the_results": {"on_the_method": {"known_error": "We have no test on bands as narrow as its electrons' and holes', whose masses depend strongly on the functional, and whose real carriers often hop as small polarons."}}, "run_times": {"this_property": ["r²SCAN single point with band energies, 2 runs (14 atoms, 36 k-points): 14 s (bands at 29 k-points) and 15 s (bands at 31 k-points) on 4 vCPUs (Intel Xeon).", "r²SCAN single point with band energies, 3 runs (14 atoms, 36 k-points): from 15 s (bands at 178 k-points) to 33 s (bands at 320 k-points) on 16 vCPUs (Intel Xeon), summing to 64 s.", "BoltzTraP2, band interpolation and Boltzmann transport (14 atoms, 13 bands, 202 irreducible k-points): 7 s on 4 vCPUs (AMD EPYC).", "Together these used 19 vCPU-minutes."]}}